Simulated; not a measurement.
{"formula": "C30H22N4O8", "space_group": "P-1", "property": "effective masses", "method": {"name": "r²SCAN+rVV10 without spin–orbit coupling or phonons, as the bare bands' conductivity masses, averaged over each edge's carriers at 300 K", "program": "The DFT code and BoltzTraP2 26.3.1"}, "notes": ["A carrier's mass is the harmonic mean over directions.", "The distance to the next band is the least at one k-point, among the states within 0.1 eV of the edge.", "A density-of-states mass gives the effective density of states at 300 K, and can lie under the conductivity mass where a band isn't parabolic.", "Values are capped at 50 mₑ. A heavier mass is only rough, and the interpolation's noise can make it far too light.", "Coordinates of k are in the reciprocal axes of the conventional cell.", "The remaining notes are on the crystal's structure and ground state.", "In a crystal of molecules, the gap in r²SCAN+rVV10 was typically 35 to 45% narrower than by G₀W₀ in our tests."], "structure": {"cell": {"a": 7.255, "b": 9.315, "c": 9.998, "alpha": 66.59, "beta": 73.66, "gamma": 78.54}, "sites": [["C", "2i", 0.0875, 0.0787, 0.351], ["C", "2i", 0.11, 0.9404, 0.6087], ["C", "2i", 0.1343, 0.7828, 0.2138], ["C", "2i", 0.1537, 0.6933, 0.3577], ["C", "2i", 0.1744, 0.1763, 0.193], ["C", "2i", 0.1965, 0.0187, 0.4595], ["C", "2i", 0.2023, 0.5029, 0.6604], ["C", "2i", 0.226, 0.4097, 0.803], ["C", "2i", 0.2261, 0.8831, 0.7273], ["C", "2i", 0.2539, 0.5428, 0.3902], ["C", "2i", 0.277, 0.4459, 0.5439], ["C", "2i", 0.3043, 0.5823, 0.1308], ["C", "2i", 0.3291, 0.4875, 0.2723], ["C", "2i", 0.3736, 0.2942, 0.5792], ["C", "2i", 0.3902, 0.2085, 0.7256], ["H", "2i", 0.0573, 0.8994, 0.1826], ["H", "2i", 0.0895, 0.7433, 0.4431], ["H", "2i", 0.1238, 0.6177, 0.6454], ["H", "2i", 0.1673, 0.4504, 0.8955], ["H", "2i", 0.1918, 0.7992, 0.9904], ["H", "2i", 0.3236, 0.1685, 0.0029], ["H", "2i", 0.3485, 0.0363, 0.4286], ["H", "2i", 0.3542, 0.545, 0.0361], ["H", "2i", 0.4073, 0.3723, 0.2877], ["H", "2i", 0.4392, 0.242, 0.4951], ["H", "2i", 0.4637, 0.0905, 0.7565], ["O", "2i", 0.1259, 0.3174, 0.1439], ["O", "2i", 0.1331, 0.8964, 0.8511], ["O", "2i", 0.303, 0.0993, 0.1175], ["O", "2i", 0.3979, 0.831, 0.6976], ["N", "2i", 0.2111, 0.7262, 0.104], ["N", "2i", 0.3187, 0.2649, 0.8358]], "relaxed_in": "r²SCAN+rVV10", "starting_structure": "a measured one from the Crystallography Open Database"}, "values": {"electron_mass_mₑ": 17, "electron_masses_by_direction_mₑ": {"at 6° from the normal to the ac plane": 12, "at 6° from c": 13, "at 5° from the normal to the bc plane": "over 50"}, "electron_density_of_states_mass_mₑ": 8.0, "effective_density_of_conduction_states_at_300_K_per_cm3": 5.6e+20, "conduction_bottom_at": "zone-boundary point k = (0, 0.5, 0)", "distance_to_the_next_conduction_band_eV": 0.11, "hole_mass_mₑ": 21, "hole_masses_by_direction_mₑ": {"at 5° from a": 10, "at 19° from the normal to the ab plane": 21, "at 3° from the normal to the ac plane": "over 50"}, "hole_density_of_states_mass_mₑ": 9.4, "effective_density_of_valence_states_at_300_K_per_cm3": 7.3e+20, "valence_top_at": "zone-boundary point k = (0.5, 0, 0)", "distance_to_the_next_valence_band_eV": 0.1}, "ground_state": {"method": "r²SCAN+rVV10", "program": "dft", "energy_above_hull_meV_per_atom": 215, "magnetic_order": "none"}, "notes_on_the_results": {"notes": ["Electrons, whose edge lies at the zone-boundary point k = (0, 0.5, 0): 11.7 mₑ at 6° from the normal to the ac plane, 12.7 at 6° from c and 67 at 5° from the normal to the bc plane, with a harmonic mean of 16.7. Their density-of-states mass, with all bands and valleys, is 7.95 mₑ. At the edge's own wavevector, the next band lies 0.18 eV higher. Among the states within 0.1 eV of the edge, that vertical distance falls to about 0.11 eV.", "Holes, whose edge lies at the zone-boundary point k = (0.5, 0, 0): 10.5 mₑ at 5° from a, 21.3 at 19° from the normal to the ab plane and 290 at 3° from the normal to the ac plane, with a harmonic mean of 20.6. Their density-of-states mass, with all bands and valleys, is 9.43 mₑ. At the edge's own wavevector, the next band lies 0.20 eV lower. Among the states within 0.1 eV of the edge, that vertical distance falls to about 0.10 eV."], "on_the_method": {"known_error": "We have no test on crystals of molecules or on bands as narrow as its electrons' and holes', whose masses depend strongly on the functional, and whose real carriers often hop as small polarons."}}, "run_times": {"this_property": ["r²SCAN+rVV10 single point with band energies, 4 runs (64 atoms, 24 k-points): from 17 s (bands at 51 k-points) to 62 s (bands at 320 k-points) on 16 vCPUs, summing to 3.0 min.", "BoltzTraP2, band interpolation and Boltzmann transport (64 atoms, 5 bands, 120 irreducible k-points): 3 s on 4 vCPUs (Intel Xeon).", "Together these used 48 vCPU-minutes."]}}